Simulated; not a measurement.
{"formula": "Ba3Lu2O6", "space_group": "I4/mmm", "property": "lattice thermal conductivity", "of": {"temperature_K": 300}, "method": {"name": "harmonic phonons by finite displacements in r²SCAN", "program": "Our DFT code for the forces and phonopy 4.13 for the interpolation, with our own scripts for the force constants and sums", "known_error": "In our tests of r²SCAN, 11 of 136 crystals with a measured structure had an imaginary mode, and in 7 crystals whose lowest mode was at 20i to 73i cm⁻¹, VASP's lay within 9 cm⁻¹ of it."}, "notes": ["Wavevectors q are in the reciprocal axes of the conventional cell.", "The remaining notes are on the crystal's structure and ground state.", "The gap in r²SCAN is typically 20 to 30% too narrow, by our tests."], "caution": "Some of these results are doubtful; see the notes after them.", "structure": {"cell": {"a": 4.296, "c": 21.443}, "sites": [["Ba", "2a", 0, 0, 0], ["Ba", "4e", 0, 0, 0.1825], ["Lu", "4e", 0, 0, 0.3982], ["O", "4e", 0, 0, 0.3021], ["O", "8g", 0, 0.5, 0.0838]], "relaxed_in": "r²SCAN", "starting_structure": "a calculated one, made by putting other elements into a structure from the Materials Project or the Crystallography Open Database and relaxing it with the learned potential PET-OMat"}, "values": {"conductivity_W_per_m_K": null}, "ground_state": {"method": "r²SCAN", "program": "our DFT code", "energy_above_hull_meV_per_atom": 16, "magnetic_order": "none"}, "notes_on_the_results": {"notes": ["No conductivity was calculated, since the Boltzmann equation needs every phonon to be real.", "There are imaginary modes at 1 of the 4 wavevectors that were calculated. The lowest calculated mode is 32i cm⁻¹ at q = (1/2, 1/2, 0). It has 78% of its kinetic energy on O and 18% on Ba, and moves the atoms mostly perpendicular to c. O moves furthest. So the crystal would distort at 0 K, unless zero-point motion prevents it. Heat can make such a structure stable, which harmonic phonons can't show."]}, "run_times": {"this_property": ["Our DFT code, r²SCAN single point (11 atoms, 200 k-points): 21 s on 4 vCPUs (AMD EPYC).", "Our DFT code, r²SCAN single point, 33 runs: from 13 s (11 atoms, 200 k-points) to 55 s (22 atoms, 100 k-points) on 16 vCPUs, summing to 14 min.", "Our DFT code, r²SCAN DFPT permittivity and Born charges with their ground state (11 atoms, 100 k-points, further k-points of its own for the field's response): 13 s on 16 vCPUs (AMD EPYC).", "phonopy, phonon spectrum and thermal properties from given force constants (11 atoms): 4 s on 4 vCPUs (AMD EPYC).", "phonopy, phonon density of states from given force constants (11 atoms): 3 s on 4 vCPUs (AMD EPYC).", "Together these used 3.9 vCPU-hours."]}}